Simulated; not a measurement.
{"formula": "Ce5Ta2O12", "space_group": "C2/m", "property": "magnetic ordering temperature, exchange couplings and magnons", "method": {"name": "r²SCAN linear response, with a classical Monte Carlo", "program": "The DFT code and UppASD 6.0.2", "known_error": "Our tests had too few crystals with such spins to give its error."}, "notes": ["These values belong to the calculated collinear order, which may well not be the real one, and another order would have others.", "The spins are turned slightly, with all the electrons free to relax, and the energy is mapped on E = −Σ J e·e over pairs of unit vectors, so a positive J favours parallel spins.", "The response is on a k-mesh of 60 points, with 392 empty bands and a smearing of 0.05 eV.", "The response leaves out the U with which the crystal was relaxed.", "The Curie–Weiss temperature is much rougher than an ordering temperature, and can have the wrong sign where couplings compete.", "An element's sites are numbered as they come in the structure.", "The remaining notes are on the crystal's structure and ground state.", "In our tests on UO₂, CeO₂ and CeF₃, the gap in r²SCAN+U was about 1 to 3 eV too narrow (against the measured gaps in Chen and Kaltsoyannis, J. Phys. Chem. C 126, 11426, 2022; Lukens et al., Chemical Science, 2023; and Itoh et al., Journal of Luminescence, 2009).", "r²SCAN+U can choose the wrong magnetic order, or give one to a crystal that really has none."], "caution": "Some of these results are doubtful; see the notes after them.", "structure": {"cell": {"a": 12.879, "b": 6.076, "c": 7.749, "beta": 107.39}, "sites": [["Ce", "2a", 0, 0, 0], ["Ce", "4i", 0.3074, 0, 0.1399], ["Ce", "4i", 0.3088, 0, 0.6708], ["Ta", "4h", 0, 0.2347, 0.5], ["O", "4i", -0.0007, 0, 0.3136], ["O", "4i", 0.4991, 0, 0.675], ["O", "8j", 0.1554, 0.2504, 0.0775], ["O", "8j", 0.1587, 0.2617, 0.5789]], "relaxed_in": "r²SCAN+U (U = 1 eV on Ce)", "starting_structure": "a calculated one from the Alexandria database"}, "values": {"neel_temperature_K": null}, "ground_state": {"method": "r²SCAN+U", "program": "dft", "energy_above_hull_meV_per_atom": 44, "magnetic_order": "antiferromagnetic"}, "notes_on_the_results": {"notes": ["Because of the f moments of Ce, none of the figures below is given as a value.", "In this calculation it is an insulator, with a gap of 0.21 eV. That is judged on a k-mesh, between whose points so narrow a gap may close. Its spins are Ce1 1.20, Ce2 0.93 and Ce3 0.96 μB, with what they induce around them. The moment on Ta (0.15 μB) counts as induced, and not as a spin. Spin–orbit coupling is left out, and the functional describes the f moments of Ce badly, so what follows may be far from the truth.", "The chief couplings in meV, each with the first atom's number of such neighbours and how their spins lie: Ce2–Ce3 −0.38 (1 at 3.64 Å, opposed), +0.18 (2 at 3.86 Å, half opposed), +0.01 (1 at 4.11 Å, opposed); Ce2–Ce2 +0.06 (1 at 3.77 Å, parallel), −0.05 (1 at 3.77 Å, opposed); Ce1–Ce2 +1.63 (2 at 3.78 Å, parallel), −0.14 (4 at 4.26 Å, half opposed); Ce3–Ce3 +0.28 (2 at 4.02 Å, half opposed); Ce1–Ce3 −0.11 (2 at 4.25 Å, opposed), −0.08 (2 at 4.25 Å, parallel). They are chosen by strength, number and nearness, and the strongest left out is Ce1–Ce1 +0.90 (2 at 7.75 Å, parallel).", "All of one atom's couplings add up to: Ce1 +7.32, Ce2 +2.21, Ce3 +0.25 meV. In such a sum each counts as positive where it favours this order. The model fades them out between 7 and 14 Å, and each sum is of the faded ones, though the chief couplings are given whole. Couplings that aren't listed change these sums markedly. Pairs that the crystal's symmetry relates have different couplings in this order, which no Heisenberg model on a rigid lattice would give. The couplings are therefore averaged, and then add up to: Ce1 +7.03, Ce2 +1.99, Ce3 +0.13 meV. In the model, parallel spins lie 0.52 meV per spin above this order, with the structure held.", "Cooled in UppASD, the model ends in a spiral or canted state, 0.31 meV per spin below this order. That gain is 21.4% of the cooled state's energy. In that state the Ce3–Ce3 pairs at 4.02 Å that are opposed in this order have a mean cosine of +0.99, and the Ce1–Ce2 pairs at 7.07 Å that are parallel in this order have a mean cosine of −0.44. That is for the averaged couplings. With those that were calculated, a small turn lowers this order's energy markedly, so a canted state or another order may lie lower.", "In a classical Monte Carlo (UppASD) the cooled state orders at 9.9 K, against 21 K in mean field. That state isn't the collinear order that was calculated. Couplings from small turns may not hold so far from the calculated order, so they suggest only that turning some spins would lower it. The Curie–Weiss temperature is +4.5 K for these classical spins.", "In our tests this response put near neighbours' couplings up to about 4 meV too far in favour of the order that it started from. With couplings as weak as these, that can decide whether the order is stable, and raise its temperature and its magnons' energies and speeds.", "With the same couplings, quantum spins that all had one S would have mean-field and Curie–Weiss temperatures (S + 1)/S times as large as these classical ones. But the model's moments differ in size, and if the real spins do too, no such factor holds."]}, "run_times": {"this_property": ["r²SCAN single point (38 atoms, 32 k-points, spin-polarised, light settings): 1.8 min on 16 vCPUs (Intel Xeon).", "r²SCAN single point with exchange couplings (38 atoms, 60 k-points, spin-polarised): 1.9 h on 32 vCPUs (Intel Xeon).", "UppASD, classical Heisenberg Monte Carlo temperature scan with the model's ground state (10 spins and 958 couplings per cell, supercells of some thousands of spins): 37 s on 16 vCPUs (AMD EPYC).", "Together these used 63 vCPU-hours."]}}